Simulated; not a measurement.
{"formula": "Y2Pt4Ga3", "space_group": "Cmce", "property": "Bader charges", "method": {"name": "r²SCAN, with Bader's analysis of the density", "program": "our DFT code", "known_error": "In our tests on over 100 crystals, our DFT code's and VASP's mean charges of an element differed by 0.01 e in the median, and by about 0.3 e at most, in perchlorates, where our DFT code's match a calculation with all the electrons."}, "notes": ["Sites are numbered by element in the order of the structure's list, and are given only where an element's atoms differ by 0.05 e or more.", "A Bader charge is not an oxidation state: in a salt it's usually smaller, and in an alloy it also counts how the atoms share the space.", "Our own script averages the atoms' charges, and gives any maximum of the density on a bond between two like atoms of a non-metal or metalloid to those atoms.", "Electrons between the atoms, as in an electride, count as an atom's unless the density has a maximum there.", "The values leave out spin–orbit coupling."], "structure": {"cell": {"a": 5.573, "b": 15.225, "c": 7.551}, "sites": [["Y", "8f", 0, 0.1069, 0.4089], ["Pt", "8e", 0.25, 0.4399, 0.25], ["Pt", "8f", 0, 0.1814, 0.0238], ["Ga", "4a", 0, 0, 0], ["Ga", "8e", 0.25, 0.269, 0.25]], "relaxed_in": "r²SCAN", "starting_structure": "a calculated one from the Alexandria database"}, "values": {"mean_charges_e": {"Y": 1.81, "Pt": -1.28, "Ga": 0.5}, "charges_of_unlike_sites_e": {"Pt1": -1.18, "Pt2": -1.38, "Ga1": 0.55, "Ga2": 0.47}, "mean_basin_volumes_Å3": {"Y": 14.5, "Pt": 23.1, "Ga": 13.0}}, "ground_state": {"method": "r²SCAN", "program": "our DFT code", "energy_above_hull_meV_per_atom": 6, "magnetic_order": "none"}, "run_times": {"this_property": ["Our DFT code, r²SCAN single point with Bader charges (18 atoms, 320 k-points): 32 s on 16 vCPUs (AMD EPYC)."]}}